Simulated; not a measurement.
{"formula": "Ca3Cu2Al7", "space_group": "R-3m", "property": "surface energy and work function", "of": {"face": "(0 0 0 1)", "terminations": ["Al, with Ca at 0.60 Å beneath it as cut", "Ca, with 3 Al at 1.70 Å beneath it as cut"]}, "method": {"name": "r²SCAN on a slab", "program": "dft", "known_error": "In our r²SCAN tests, work functions were 0.2 eV too low on average and up to 0.7 (37 faces of 16 crystals), and five elements' mean surface energies within 21% of measurement; compounds' are untested."}, "notes": ["The surface stress is rough: in our test on one face of a metal, it went from 0.8 to 1.9 N/m with the mesh and the thickness.", "The cut breaks 33.7 Ca–Al (3.26 to 3.32 Å), 11.2 Al–Al (2.82 Å) and 11.2 Ca–Ca (3.43 Å) bonds per nm², for the two new faces together.", "The slab's two sides differ, so its energy and stress are their means, and any pair of numbers is in the order of the terminations.", "The slab is bare and stoichiometric. A learned potential (PET-OMat) chose its cut and starting positions, from which r²SCAN relaxed it, with its middle held. A reconstruction may have been missed, and no other thickness was tried."], "structure": {"cell": {"a": 5.556, "c": 25.656}, "sites": [["Ca", "3a", 0, 0, 0], ["Ca", "6c", 0, 0, 0.1431], ["Cu", "6c", 0, 0, 0.3349], ["Al", "3b", 0, 0, 0.5], ["Al", "18h", 0.1649, 0.8351, 0.2566]], "relaxed_in": "r²SCAN", "starting_structure": "a calculated one from the Materials Project", "slab": {"atoms": 24, "thickness_A": 17.1, "surface_cell": {"a": 5.56, "b": 5.56, "gamma": 120.0}}}, "values": {"mean_surface_energy_J_per_m2": 1.08, "work_function_eV": [3.72, 1.69], "mean_tensile_surface_stress_averaged_over_directions_N_per_m": 1.4, "outer_atoms_move_out_from_slab_middle_A": [{"Al": -0.2}, {"Ca": -0.03}]}, "ground_state": {"method": "r²SCAN", "program": "dft", "energy_above_hull_meV_per_atom": 3, "magnetic_order": "none"}, "notes_on_the_results": {"notes": ["Another cut of this face gives 1.02 J/m²."]}, "run_times": {"this_property": ["The learned potential PET-OMat, first guess at the structure, which DFT may not use (12 atoms): 9 s on 4 vCPUs (AMD EPYC).", "The learned potential PET-OMat, screening and relaxations of candidate slabs, 3 runs (at most 112 atoms): from 94 s (1 face) to 3.2 min (13 faces) on 16 vCPUs, summing to 6.6 min.", "r²SCAN relaxation in a fixed cell, 5 runs (cell with vacuum): from 21 s (24 atoms, 49 k-points, 4 steps) to 99 s (72 atoms, 16 k-points, 5 steps) on 16 vCPUs (AMD EPYC), summing to 4.8 min.", "r²SCAN single point, 10 runs: from 20 s (24 atoms, 100 k-points, cell with vacuum) to 2.3 min (72 atoms, 30 k-points, cell with vacuum) on 16 vCPUs (AMD EPYC), summing to 10 min.", "Together these used 5.8 vCPU-hours.", "These runs were for 5 cuts of its faces together."]}}